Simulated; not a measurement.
{"formula": "Bi3Sb2", "space_group": "Cm", "property": "relaxed structure and formation energy", "method": {"name": "r²SCAN+rVV10", "program": "dft"}, "notes": ["A learned potential took the relaxation's first steps, and DFT finished it. No distortion of lower symmetry was looked for, except any that an order of spins or orbitals brings, so the crystal may be unstable against one.", "The values with spin–orbit coupling rest on a further run, with no atom moved. All the others leave it out. In our tests on four compounds of Pb, formation energies lay 0.12 eV per atom below measured enthalpies on average without the coupling, and 0.03 below with it.", "The hull is built from a list of measured and predicted phases of these elements, in the same method. Most of those were relaxed by a learned potential and then loosely by DFT, which in a few left the potential's cell as it was.", "Without spin–orbit coupling, which lowers free atoms of Tl, Pb, Bi and Po, the cohesive energy is too high.", "A label such as Bi1 counts that element's sites, in the structure's order.", "The formation energy is relative to rhombohedral Bi and rhombohedral Sb."], "caution": "Some of these results are doubtful; see the notes after them.", "structure": {"cell": {"a": 8.265, "b": 4.449, "c": 18.411, "beta": 95.87}, "sites": [["Bi", "2a", 0, 0, 0], ["Bi", "2a", 0.0591, 0, 0.2953], ["Bi", "2a", 0.2017, 0, 0.6035], ["Bi", "2a", 0.4008, 0, 0.1979], ["Bi", "2a", 0.6004, 0, 0.8018], ["Bi", "2a", 0.8042, 0, 0.4056], ["Sb", "2a", 0.2524, 0, 0.8945], ["Sb", "2a", 0.4552, 0, 0.4982], ["Sb", "2a", 0.6528, 0, 0.0927], ["Sb", "2a", 0.8531, 0, 0.6963]], "relaxed_in": "r²SCAN+rVV10", "before_relaxation": {"source": "a guess, made by putting other elements into another crystal's structure, and relaxing or resizing it with learned potentials", "space_group": "Cm", "cell": {"a": 8.536, "b": 4.434, "c": 18.402, "beta": 94.76}, "sites": [["Bi", "2a", 0, 0, 0], ["Bi", "2a", 0.0487, 0, 0.2933], ["Bi", "2a", 0.1986, 0, 0.6031], ["Bi", "2a", 0.397, 0, 0.1964], ["Bi", "2a", 0.595, 0, 0.8014], ["Bi", "2a", 0.8024, 0, 0.4059], ["Sb", "2a", 0.2426, 0, 0.8923], ["Sb", "2a", 0.4469, 0, 0.4971], ["Sb", "2a", 0.6457, 0, 0.0918], ["Sb", "2a", 0.842, 0, 0.6954]]}}, "values": {"formation_energy_eV_per_atom": -0.005, "energy_above_hull_meV_per_atom": null, "cohesive_energy_eV_per_atom": 2.65, "band_gap_eV": 0.0, "states_at_fermi_level_per_eV_per_atom": null, "unenhanced_sommerfeld_coefficient_mJ_per_K2_per_mol_of_atoms": null, "density_g_per_cm3": 8.58, "volume_Å3_per_atom": 33.67, "magnetic_order": "none", "formation_energy_with_spin_orbit_eV_per_atom": 0.019, "band_gap_with_spin_orbit_eV": 0.0, "states_at_fermi_level_with_spin_orbit_per_eV_per_atom": null, "dimensions_of_bonding": 3, "is_polar": true, "nearest_neighbours_Å": {"Bi–Sb": 2.99, "Bi–Bi": 3.06}, "neighbours": {"Bi1, Bi3 and Bi5": "6 Sb (3 at 2.99 to 3.00 and 3 at 3.47 to 3.50 Å) [octahedron, uneven bonds, angles 79 to 96°]", "Bi2": "6 Bi (3 at 3.06 to 3.07 and 3 at 3.50 to 3.51 Å) [octahedron, uneven bonds, angles 79 to 96°]", "Bi4": "3 Sb (1 at 2.99 and 2 at 3.48 Å) and 3 Bi (2 at 3.06 and 1 at 3.50 Å)", "Bi6": "3 Sb (2 at 3.00 and 1 at 3.50 Å) and 3 Bi (1 at 3.07 and 2 at 3.51 Å)", "Sb1, Sb2, Sb3 and Sb4": "6 Bi (3 at 2.99 to 3.00 and 3 at 3.47 to 3.50 Å) [octahedron, uneven bonds, angles 79 to 96°]"}, "lowest_mixture_of_other_formulas": null, "energy_above_that_mixture_meV_per_atom": null}, "notes_on_the_results": {"notes": ["The strongest bonds, judged by their lengths, form a three-dimensional network, which would be layers without the Bi–Bi bonds of 3.50 Å or more.", "The relaxed crystal is itself among the listed phases, one built by analogy with a form of Ce₅BiSb₄.", "No moments survive from a start with parallel spins.", "It has no gap, as the valence and conduction bands overlap, by at least 0.05 eV.", "With spin–orbit coupling it has no gap, as the valence and conduction bands overlap by at least 0.05 eV. Without it there is none, as they overlap by at least 0.05 eV. The two overlaps come from different k-points, so a change in them needn't all be the coupling's.", "Its bands, in r²SCAN+rVV10, touch or overlap only slightly, and that functional can close a real gap.", "No value is given for the states at the Fermi level or the Sommerfeld coefficient, since the k-mesh may be too coarse for them."], "on_the_method": {"known_error": "On compounds with a large volume per atom in our tests, it missed measured formation enthalpies by 0.06 eV per atom and volumes by 1.7% on average. Its competing phases and elements may have used any of our builds. Put on one zero, their energies agreed within 0.13 meV per atom in nine of ten, but about one magnetic run in fifty ended in another state."}}, "run_times": {"relaxation_and_ground_state": ["The learned potential PET-MAD, first guess at the structure, which DFT may not use (10 atoms): 9 s on 4 vCPUs (Intel Xeon).", "r²SCAN+rVV10 single point, 3 runs (10 atoms): from 9 s (36 k-points, light settings) to 25 s (30 k-points, spin-polarised) on 4 vCPUs (AMD EPYC), summing to 54 s.", "r²SCAN+rVV10 relaxation, 3 runs (10 atoms): from 15 s (120 k-points, 6 steps) to 44 s (288 k-points, 6 steps) on 16 vCPUs (AMD EPYC), summing to 78 s.", "r²SCAN+rVV10 single point with band energies, 3 runs (10 atoms, 80 k-points): from 11 s (bands at 30 k-points) to 20 s (bands at 114 k-points) on 16 vCPUs (AMD EPYC), summing to 47 s.", "r²SCAN+rVV10 single point with density of states (10 atoms, 60 k-points, 480-point k-mesh for the density of states): 16 s on 16 vCPUs (AMD EPYC).", "r²SCAN+rVV10+SOC single point with density of states (10 atoms, 60 k-points, 480-point k-mesh for the density of states): 4.2 min on 16 vCPUs (AMD EPYC).", "r²SCAN+rVV10+SOC single point with band energies (10 atoms, 60 k-points, bands at 12 k-points): 24 s on 16 vCPUs (AMD EPYC).", "Together these used 1.9 vCPU-hours."]}}